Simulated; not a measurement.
{"formula": "RhPaTiO6", "space_group": "P4_2nm", "property": "orbital make-up of the electronic states", "method": {"name": "r²SCAN, with Löwdin's projections of the states", "program": "our DFT code", "known_error": "In our tests on 61 crystals, our DFT code and VASP agreed within 0.05 eV on a centre and 1 point on a share nine times in ten, but another choice of orbitals often changes a share by 10 to 60% of itself, and typically moves a centre by 0.1 eV, or by 0.3 for an early metal's d and 0.7 for a metal's p."}, "notes": ["Our DFT code projects the states on free atoms' orbitals, made orthogonal by Löwdin's method, and our own script averages over energy, so counts and shares are approximate.", "A shell's centre is the mean energy of the middle 80% of its filled states, over all its element's atoms, and its marks are the means around their 10% and 90% points. Its count includes its share of the bonds, so a formally empty shell has one too.", "What a shell has below the lowest energy that is counted, as in the 2s bands of N, O and F, is left out, so its count can be short.", "Energies are from the valence-band top, and states are counted down to −12 eV. A shell may have gaps between its marks, so its centre is a mean and needn't be a level. Weight in a distant band can pull a mark far out, and the centre too.", "In reality the 5f states of Pa are much changed by spin–orbit coupling and by correlation, which are left out, so their figures are only a rough guide.", "The shares of the highest filled and the lowest empty state are means over any states that are degenerate with them. Those within 0.3 eV can differ, since a flatter band nearby can outweigh that state.", "The rest of the states lies in shells that aren't named, such as most elements' outer s, or in no orbital, as between the atoms. Most metals' empty p shells aren't projected on, so their neighbours' counts and shares take in part of that weight.", "The d shell of Pa is wide enough to take in part of the neighbours' states, so its weight in the filled states can be too high.", "The remaining notes are on the crystal's structure and ground state.", "Few compounds of Pa have been made, so a missing competing phase is likelier than usual.", "Where empty 5f levels set the gap, that in r²SCAN can be far narrower than a hybrid functional's, and we haven't tested it against measurement."], "values": {"filled_shells": {"Rh 4d": {"electrons_per_atom": 7.2, "centre_eV": -2.3, "lower_mark_eV": -5.7, "upper_mark_eV": -0.3}, "Pa 6d": {"electrons_per_atom": 1.5, "centre_eV": -4.67, "lower_mark_eV": -6.1, "upper_mark_eV": -2.0}, "Pa 5f": {"electrons_per_atom": 1.5, "centre_eV": -2.91, "lower_mark_eV": -5.0, "upper_mark_eV": -0.6}, "Ti 3d": {"electrons_per_atom": 1.9, "centre_eV": -4.2, "lower_mark_eV": -5.9, "upper_mark_eV": -1.2}, "O 2p": {"electrons_per_atom": 4.7, "centre_eV": -3.69, "lower_mark_eV": -5.7, "upper_mark_eV": -1.5}}, "shares_within_0.3_eV_of_the_valence_band_top_percent": {"Rh 4d": 58, "O 2p": 32, "Pa 5f": 5, "Ti 3d": 2, "Pa 6d": 1, "the rest": 1}, "shares_within_0.3_eV_of_the_conduction_band_bottom_percent": {"Ti 3d": 39, "Rh 4d": 33, "Pa 5f": 12, "O 2p": 9, "Pa 6d": 3, "the rest": 4}, "shares_of_the_highest_filled_state_percent": {"Rh 4d": 55, "O 2p": 41, "Pa 6d": 1, "Ti 3d": 1, "Pa 5f": 1, "the rest": 1}, "shares_of_the_lowest_empty_state_percent": {"Ti 3d": 43, "Rh 4d": 36, "Pa 6d": 6, "O 2p": 6, "Pa 5f": 5, "the rest": 4}}, "structure": {"cell": {"a": 4.774, "c": 9.536}, "sites": [["Rh", "2a", 0, 0, 0], ["Pa", "2a", 0, 0, 0.3275], ["Ti", "2a", 0, 0, 0.6621], ["O", "4c", 0.1801, 0.1801, 0.8279], ["O", "4c", 0.196, 0.196, 0.513], ["O", "4c", 0.2075, 0.2075, 0.1561]], "relaxed_in": "r²SCAN", "starting_structure": "a calculated one from the Alexandria database"}, "ground_state": {"method": "r²SCAN", "program": "our DFT code", "energy_above_hull_meV_per_atom": 57, "magnetic_order": "none"}, "run_times": {"this_property": ["Our DFT code, r²SCAN single point with density of states (18 atoms, 108 k-points, 864-point k-mesh for the density of states): 71 s on 16 vCPUs (Intel Xeon)."]}}